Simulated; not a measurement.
{"formula": "Ti2Pd2GaSb", "space_group": "I-42d", "property": "refractive index and optical absorption", "method": {"name": "r²SCAN by independent particles, moved to HSE06's gap, without excitons, local fields, phonons or spin–orbit coupling", "program": "dft", "known_error": "In our tests on 54 crystals with direct gaps over 1.2 eV, it missed the refractive index measured below the gap by 3% on average, while Abbe numbers were about a quarter too high, and absorption near the edge was often only half the measured."}, "notes": ["If p, d or f levels of Sb form a band edge, spin–orbit coupling mixes them, which can brighten a weak or forbidden transition, though not one that parity forbids.", "The onsets share the error of HSE06's gap. In our tests on nine compounds of Pd, Pt or Ir without moments, none an oxide, fluoride or chloride, HSE06 missed the measured gap by 0.3 eV on average, either way.", "The remaining notes are on the crystal's structure and ground state.", "In an intermetallic compound, boride, carbide or silicide of a transition metal, the gap in r²SCAN can be too wide as well as too narrow."], "structure": {"cell": {"a": 6.068, "c": 12.092}, "sites": [["Ti", "8c", 0, 0, 0.2438], ["Pd", "8d", 0.242, 0.25, 0.125], ["Ga", "4a", 0, 0, 0], ["Sb", "4b", 0, 0, 0.5]], "relaxed_in": "r²SCAN", "starting_structure": "a calculated one from the Open Quantum Materials Database"}, "values": {"refractive_index_at_long_wavelengths": 4.59, "electronic_permittivity": 21.1, "refractive_index_at_589_nm": 4.97, "refractive_index_at_589_nm_by_polarisation": {"across c": 4.96, "along c": 4.99}, "birefringence_at_long_wavelengths": 0.019, "birefringence_at_589_nm": 0.035, "abbe_number": null, "onset_of_direct_absorption_at_1_per_μm_eV": 1.13, "onset_above_band_gap_eV": 0.31, "onset_of_direct_absorption_at_10_per_μm_eV": 1.48, "direct_absorption_at_589_nm_per_μm": 75, "efficiency_of_an_ideal_solar_cell_0.5_μm_thick_by_direct_absorption_percent": 21.0}, "ground_state": {"method": "r²SCAN", "program": "dft", "energy_above_hull_meV_per_atom": 8, "magnetic_order": "none"}, "notes_on_the_results": {"notes": ["Every transition is moved up by 0.19 eV, which makes the least direct gap 0.82 eV, as in HSE06. That is also its band gap.", "The transition across r²SCAN's least direct gap, at Γ, is forbidden or nearly so: its Kane energy 2|p|²/m is under 0.01 eV. The first transition at that point whose mean Kane energy is 1 eV or more lies 1.48 eV higher.", "Direct absorption that is under 1 per μm, but can still matter in a thick piece, begins at the least direct gap of 0.82 eV.", "The polarisations' onsets lie close together: their spread, from where one reaches 1 per μm to where all do, is 0.04 eV.", "Up to 8 eV, the mean ε₂, smoothed by 0.1 eV, has peaks of 34 at 1.9 eV and 5.6 at 7.6 eV.", "Light of 589 nm lies above the direct gap, so the index there is the real part of a complex one, which we haven't tested and which can change fast with the wavelength. The mean index doesn't rise from 656 nm to 486, where it is 5.58 and 3.77, so it has no Abbe number.", "Sunlight (AM1.5G) offers 53.4 mA/cm² above the band gap of 0.82 eV, of which a film 500 nm thick on a mirror, with no reflection at its front, absorbs 43.2. With only the radiative loss of a perfect absorber with that gap, a film's efficiency would be 21.0%."]}, "run_times": {"this_property": ["HSE06 single point with band energies (12 atoms, 75 k-points, bands at 5 k-points): 64 s on 16 vCPUs (Intel Xeon).", "r²SCAN single point with independent-particle optics (12 atoms, 147 k-points, 173 bands, k·p interpolation between the k-points): 1.9 min on 4 vCPUs (AMD EPYC).", "r²SCAN single point with independent-particle optics (12 atoms, 147 k-points, 1 k-point for the optics, 57 empty bands): 40 s on 4 vCPUs (AMD EPYC).", "Together these used 27 vCPU-minutes."]}}